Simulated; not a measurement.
{"film": "amorphous In–Ga oxide (In:Ga = 1:5)", "defect": "one added H", "method": "Plane-wave PAW DFT in VASP 6.6.1, with the potentials In_d, Ga_d_GW, Zn, O and H, at 450 eV, in a periodic amorphous cell of about 72 metal atoms, made self-consistent at the one k-point (¼, ¼, ¼). Each run begins with a rough one in PBEsol, which in a charged cell gives a BRMIX warning, as it starts from neutral atoms. Every run is a single point at a structure that r²SCAN relaxed in our DFT code, in a cell that a learned potential had quenched. A defect's structure is a minimum from a search about one site. It needn't be the lowest there, nor its charge the stable one. The cell has one defect for about 100 O, and a uniform background cancels any charge. Its O are matched to the perfect film's by the least movement, which also names any vacant site, and a distance from the defect is from the nearest of that site and its H. r²SCAN and LAK are meta-GGAs, and HSE06 is a screened hybrid. A quadrupole coupling, as NMR sees it, is C_Q = eQV_zz/h, where V_zz is the largest principal value in size of the electric field gradient at the nucleus, with the atoms at rest and no spin. η is that tensor's asymmetry, from 0 to 1, and near 1 the sign of C_Q means little. Q is 2.85783 for ²H, −25.58 for ¹⁷O, 772 for ¹¹⁵In, 107 for ⁷¹Ga and 122 for ⁶⁷Zn, in mb (Pyykkö, Mol. Phys. 116, 1328, 2018), the last good to 8%. The cores are frozen, so their polarisation is left out. The atoms described are any H, any hydroxyl's O, the nearest metal to any H on metal and, where electrons are trapped, the nearby metal or pair of metals whose spheres gain most s electrons in r²SCAN. Beside an H, those must also match the metals that hold the electrons in our DFT code. If that leaves no O or no metal, the most changed one is added, which is that within 4 Å whose 1s level the defect moves most, up or down. In, Ga and Zn count as bonded to O within 2.65, 2.35 and 2.5 Å, and to H within 2.45, 2.2 and 2.25, and H to O within 1.3.", "film's_making": "The film is modelled by 8 cubic, periodic and stoichiometric cells of 180 atoms, with no surface and no hydrogen of their own. A learned potential cooled each from a melt, at 10 K/ps from 1,900 to 700 K, at no pressure. r²SCAN relaxed the cells to zero pressure, though a cube keeps a shear stress of about 1 GPa, and aged them: it put a vacancy (neutral, and +2) or a proton at each O, or a hydride beside each metal atom, relaxed, undid that and relaxed again, and kept any form that was over 0.04 eV lower with no O–O or metal–metal bond. A wider search can still find lower ones. A sputtered or ALD film isn't made so, and its structure may differ.", "known_errors": "Against PySCF's r²SCAN with all electrons in 11 small molecules, the gradients at In, Ga and Zn were on average 10 to 12% too small with the usual potentials, and 2 to 4% with semicore ones, which free the next s and p shells. With either they were about 4% too small at O, and 3% too large at H. In four cells of amorphous InGaZnO₄, semicore potentials raised In's by 10%, Ga's by 9% and Zn's by 4%. No value here is corrected for that. In five defects' cells with the usual potentials, a cutoff of 600 eV or four k-points moved an element's in r²SCAN by under 1% on average. No larger cell was tried, and no second code has repeated a film.", "lab_check": "Against seven measured couplings of Zn, Ga and O in crystalline oxides and hydroxides, r²SCAN's median miss was 20%, which misses our bar of 15%, LAK's 20% and HSE06's 18%. r²SCAN's were 20 to 26% too small at three Ga, 43% at the one Zn, and up to 17% too large at three O. With semicore potentials, which we tried afterwards, its median miss was 18%. We found none at In or H, or in a film.", "series": "Quadrupole couplings: added H atoms in amorphous In–Ga oxide (In:Ga = 1:5)", "cell": {"name": "cell 7, site 85", "atoms_with_no_defect": "In12 Ga60 O108", "side_Å": 12.94, "film's_density_g/cm³": 5.5}, "charge": "−1", "hydrogen_is": "a hydroxyl", "atoms_within_4_Å_of_the_defect_or_described_below,_by_their_numbers_in_this_cell,_xyz_in_Å": "H 180: 0.00 0.00 0.00; O 85: 0.71 -0.63 0.20; O 163: -0.91 1.82 0.15; Ga 56: 2.29 0.35 0.43; O 104: -2.24 -0.37 0.95; Ga 65: -1.05 -0.03 2.39; Ga 49: 0.32 2.39 -1.15; Ga 28: -2.47 0.96 -0.38; Ga 55: 0.56 -2.50 -1.10; O 144: 2.07 1.84 -0.69; O 157: -0.09 1.36 -2.58; O 142: -0.34 -3.02 0.46; O 130: 1.24 -1.40 -2.48; Ga 13: -2.02 -2.26 0.81; O 165: -2.34 -2.23 -1.01; O 73: -2.80 0.37 -2.07; O 113: 3.41 -0.90 -0.34; O 161: -1.02 -2.04 2.72; O 141: 2.81 0.87 2.11; Ga 38: 0.57 -2.94 2.09; In 2: 0.97 1.48 3.20; Ga 16: 0.69 0.00 -3.61; O 75: 2.35 -2.47 2.08", "about_this_form": ["Its H is bonded as at charge +1, and metals nearby trap the two further electrons. Except in Ga-rich films with no In, such forms nearly always lie over their site's form at +1 in HSE06, even with the Fermi level at the conduction edge."], "nuclei": [{"nucleus": "²H of atom 180", "is": "a hydroxyl's H", "neighbours_(and_how_many_O_each_metal_has)": "nearest O at 0.969 and 2.04 Å; its O has Ga at 1.87 Å (4 O), Ga at 2.29 Å (5 O)", "C_Q_MHz": {"r²SCAN": 0.285, "LAK": 0.285, "HSE06": 0.287}, "η": {"r²SCAN": 0.06, "LAK": 0.06, "HSE06": 0.06}}, {"nucleus": "¹⁷O of atom 85", "is": "a hydroxyl's O", "neighbours_(and_how_many_O_each_metal_has)": "Ga at 1.87 Å (4 O), Ga at 2.29 Å (5 O); H at 0.969 Å", "from_the_defect_Å": 0.97, "in_the_perfect_film": "Ga at 1.87 Å (5 O), Ga at 1.94 Å (4 O), In at 2.16 Å (6 O)", "moved_from_there_Å": 1.86, "in_the_perfect_film_in_r²SCAN": {"C_Q_MHz": -5.42, "η": 0.86}, "C_Q_MHz": {"r²SCAN": 6.53, "LAK": -6.59, "HSE06": 6.62}, "η": {"r²SCAN": 0.93, "LAK": 0.98, "HSE06": 0.92}}, {"nucleus": "⁷¹Ga of atom 65", "is": "a metal with a share of the trapped electrons", "neighbours": "O at 1.90, 1.95 and 2.04 Å; nearest metal In at 2.66 Å", "from_the_defect_Å": 2.61, "in_the_perfect_film": "O at 1.87, 1.88, 1.95, 1.99 and 2.12 Å; nearest metal Ga at 2.87 Å", "moved_from_there_Å": 0.89, "s_electrons_gained_in_r²SCAN": 0.2, "in_the_perfect_film_in_r²SCAN": {"C_Q_MHz": 23.1, "η": 0.53}, "C_Q_MHz": {"r²SCAN": -35.5, "LAK": -37.4, "HSE06": -36.6}, "η": {"r²SCAN": 0.35, "LAK": 0.33, "HSE06": 0.35}}, {"nucleus": "¹¹⁵In of atom 2", "is": "a metal with a share of the trapped electrons", "neighbours": "O at 2.17, 2.22, 2.24, 2.31 and 2.31 Å; nearest metal Ga at 2.66 Å", "from_the_defect_Å": 3.66, "in_the_perfect_film": "O at 2.12, 2.12, 2.14, 2.16, 2.18 and 2.57 Å; nearest metal Ga at 2.98 Å", "moved_from_there_Å": 0.38, "s_electrons_gained_in_r²SCAN": 0.07, "in_the_perfect_film_in_r²SCAN": {"C_Q_MHz": 225, "η": 0.27}, "C_Q_MHz": {"r²SCAN": -240, "LAK": -250, "HSE06": -257}, "η": {"r²SCAN": 0.54, "LAK": 0.5, "HSE06": 0.52}}], "other_atoms_within_4_Å": {"columns": "the atom (and its neighbours), its distance from the defect in Å, C_Q in MHz in the perfect film in r²SCAN, the same here in r²SCAN, LAK and HSE06, and η here in r²SCAN", "rows": ["O 163 (InGa2, was InGa3) 2.04 3.14 3.90 3.71 4.03 0.35", "Ga 56 (4 O) 2.36 -16.5 -14.6 -14.6 -15.1 0.78", "O 104 (Ga3) 2.46 5.05 4.94 4.61 5.12 0.54", "Ga 49 (4 O) 2.67 21.9 -20.8 -20.8 -21.6 0.65", "Ga 28 (4 O) 2.68 21.7 18.1 18.0 18.6 0.68", "Ga 55 (5 O, was 4 O) 2.79 -14.7 -19.4 -19.7 -20.1 0.89", "O 144 (Ga3) 2.86 6.71 6.27 5.96 6.42 0.29", "O 157 (Ga3) 2.92 -5.20 -5.35 -5.09 -5.53 0.91", "O 142 (Ga3) 3.07 4.72 5.02 4.71 5.17 0.22", "O 130 (Ga3) 3.11 5.31 5.49 5.25 5.63 0.37", "Ga 13 (5 O) 3.14 10.8 -10.8 -10.8 -11.1 0.19", "O 165 (InGa2) 3.39 4.70 4.04 3.71 4.27 0.19", "O 73 (InGa2, was InGa3) 3.50 4.28 5.77 5.45 5.95 0.44", "O 113 (Ga3) 3.55 5.35 4.16 3.97 4.26 0.29", "O 161 (Ga4, was Ga3) 3.55 4.68 -2.66 -2.57 -2.76 0.81", "O 141 (InGa2) 3.62 5.67 6.43 6.07 6.58 0.41", "Ga 38 (4 O, was 5 O) 3.65 -25.5 -18.7 -18.7 -19.5 0.51", "Ga 16 (5 O) 3.67 -10.2 11.2 11.3 11.7 0.86", "O 75 (Ga3) 3.99 5.37 5.67 5.32 5.85 0.29"]}, "run_times": ["r²SCAN ground state, with core levels and field gradients, in VASP, 2 runs (180 to 181 atoms): 568 to 672 s each on 16 vCPUs (Intel Xeon).", "LAK ground state, with core levels and field gradients, in VASP (181 atoms): 672 s on 16 vCPUs (Intel Xeon).", "HSE06 ground state, with core levels and field gradients, in VASP (181 atoms): 2,782 s on 16 vCPUs (Intel Xeon)."]}